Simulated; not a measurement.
{"formula": "LiCoAsO4", "space_group": "Pnma", "property": "lattice thermal conductivity", "of": {"temperature_K": 300}, "method": {"name": "the phonons' Boltzmann equation with three-phonon, four-phonon and isotope scattering but none by spins, and wave-like tunnelling between branches, on forces from r²SCAN+U", "program": "The DFT code, phono3py 4.13 and FourPhonon 1.3, with our own scripts for the force constants", "known_error": "In our test of r²SCAN near 300 K on 7 crystals with such strongly damped phonons, it was typically a factor of 1.4 from the measured value, and mostly too low. None of those was a metal or a magnet, or held hydrogen."}, "notes": ["The crystal is taken as perfectly ordered, and any mixing of its elements on one kind of site, as in a solid solution, would usually lower the conductivity, and greatly if their masses differ widely.", "The conductivity is a mean over directions, for the perfect lattice as it is at 0 K, whether or not that survives to this temperature.", "The force constants were fitted to the forces in 50 randomly displaced supercells, with Born charges found by perturbation theory with PBEsol+U, on the crystal as relaxed in that, with a U of 3.32 eV on Co.", "The forces are those of the antiferromagnetic state that was calculated, at 0 K. Heat that the spins carry is left out, and so is their scattering of phonons. That scattering would lower the lattice's part, above all where the spins are disordered. In our test at 300 K, MnF₂, MnO and MnTe, and NiO and Fe₂O₃ with a U, came out at 0.7 to 1.4 times their measured conductivities, but Cr₂O₃ at 3.4 times.", "The strongest bonds set the cubic forces' share, which says little of a loosely held atom.", "The carriers' medians are weighted by the heat that each mode carries, and that of the free path needn't be the product of the other two. These medians follow whichever modes still carry the heat, so more scattering can raise them.", "Branches are counted from the lowest at each wavevector.", "The phonons' mesh has 189 wavevectors, and a listed mode's share of the heat is that of all its equivalent wavevectors together. The modes nearest Γ also stand for the longer waves that the mesh misses, so their shares, and those of the lowest frequencies, depend on the mesh.", "Tunnelling between branches is in the conductivity, and is left out of the shares of the heat and of the medians.", "An element's sites are numbered in the order in which the structure lists them.", "The heat capacity and the diffusivity too are the vibrations' alone.", "Wavevectors q are in the reciprocal axes of the conventional cell.", "The remaining notes are on the crystal's structure and ground state.", "In our tests on oxides, the gap in r²SCAN with a U missed measured ones by 0.5 eV on average, and was about as often too wide as too narrow.", "r²SCAN+U can choose the wrong magnetic order, or give one to a crystal that really has none."], "caution": "Some of these results are doubtful; see the notes after them.", "structure": {"cell": {"a": 10.439, "b": 5.99, "c": 4.89}, "sites": [["Li", "4a", 0, 0, 0], ["Co", "4c", 0.2224, 0.25, 0.4888], ["As", "4c", 0.4053, 0.25, 0.932], ["O", "4c", 0.0534, 0.25, 0.71], ["O", "4c", 0.4044, 0.25, 0.2741], ["O", "8d", 0.1701, 0.5312, 0.2752]], "relaxed_in": "r²SCAN+U (U = 2.3 eV on Co)", "starting_structure": "a calculated one from the Materials Project"}, "values": {"conductivity_W_per_m_K": 2.3, "conductivity_by_axis_W_per_m_K": {"a": 1.6, "b": 2.8, "c": 2.6}, "isotopically_pure_conductivity_W_per_m_K": 2.3, "conductivity_in_100_nm_grains_W_per_m_K": 2.0, "conductivity_by_axis_within_one_100_nm_grain_W_per_m_K": {"a": 1.5, "b": 2.4, "c": 2.1}, "frequency_below_which_heat_is_carried_in_100_nm_grains_cm-1": {"50%": 68, "90%": 176}, "percent_of_heat_by_the_lowest_three_branches_in_100_nm_grains": 69, "lattice_thermal_diffusivity_mm2_per_s": 0.82, "isochoric_heat_capacity_MJ_per_m3_K": 2.84, "heat_carriers": {"median_free_path_nm": 13, "median_speed_km_per_s": 2.9, "median_lifetime_ps": 3.9, "percent_of_heat_capacity_that_carries_half_the_heat": 0.75}, "frequency_below_which_heat_is_carried_cm-1": {"50%": 60, "90%": 156}, "percent_of_heat_by_frequency_cm-1": {"0 to 50": 38, "50 to 100": 42, "100 to 150": 10, "150 to 200": 3, "200 to 250": 1, "250 to 300": 1, "over 300": 5}, "percent_of_heat_by_branch": {"1": 22, "2": 36, "3": 17, "4": 6, "5": 3, "6": 1, "7 to 84": 16}, "modes_that_carry_the_most_heat": [{"branch": 2, "at": "q = (0, 1/7, 1/9)", "equivalent_wavevectors": 4, "frequency_cm-1": 43, "speed_km_per_s": 3.8, "lifetime_ps": 26, "percent_of_heat": 8.4}, {"branch": 3, "at": "q = (0, 0, 1/9)", "equivalent_wavevectors": 2, "frequency_cm-1": 49, "speed_km_per_s": 6.3, "lifetime_ps": 9.2, "percent_of_heat": 4.2}, {"branch": 2, "at": "q = (1/3, 1/7, 1/9)", "equivalent_wavevectors": 8, "frequency_cm-1": 54, "speed_km_per_s": 3.4, "lifetime_ps": 7.2, "percent_of_heat": 3.9}, {"branch": 3, "at": "q = (0, 1/7, 0)", "equivalent_wavevectors": 2, "frequency_cm-1": 47, "speed_km_per_s": 5.8, "lifetime_ps": 9.1, "percent_of_heat": 3.8}, {"branch": 2, "at": "q = (1/3, 0, 1/9)", "equivalent_wavevectors": 4, "frequency_cm-1": 44, "speed_km_per_s": 3.3, "lifetime_ps": 9.1, "percent_of_heat": 2.9}, {"branch": 1, "at": "q = (1/3, 1/7, 1/9)", "equivalent_wavevectors": 8, "frequency_cm-1": 47, "speed_km_per_s": 3.0, "lifetime_ps": 6.2, "percent_of_heat": 2.7}, {"branch": 3, "at": "q = (0, 1/7, 1/9)", "equivalent_wavevectors": 4, "frequency_cm-1": 60, "speed_km_per_s": 5.1, "lifetime_ps": 3.6, "percent_of_heat": 2.1}, {"branch": 2, "at": "q = (1/3, 1/7, 2/9)", "equivalent_wavevectors": 8, "frequency_cm-1": 69, "speed_km_per_s": 3.3, "lifetime_ps": 4.8, "percent_of_heat": 2.0}], "heat_capacity_weighted_anharmonic_linewidth_percent_of_frequency": 7.0, "cubic_forces_at_classical_thermal_displacements_percent_of_harmonic": 16, "four_phonon_percent_of_heat_carrying_phonons_scattering": 15, "tunnelling_percent_of_conductivity": 22}, "ground_state": {"method": "r²SCAN+U", "program": "dft", "energy_above_hull_meV_per_atom": 6, "magnetic_order": "antiferromagnetic"}, "notes_on_the_results": {"notes": ["Those differ slightly, which adds to the error of any difference between the runs, and can by itself fail a check.", "The conductivity would be 18% higher without four-phonon scattering, and unchanged in the relaxation-time approximation.", "Our own correction for the longest sound waves, which phono3py's mesh samples poorly, gives 12% of the conductivity.", "The grains' walls are taken to scatter every phonon. The conductivity in grains includes 0.52 W/(m K) of tunnelling, which was calculated again with the walls' scattering added to the modes' widths. The values by axis within one grain include tunnelling.", "Tunnelling isn't calculated again for the mean values without four-phonon scattering and with one isotope of each element, but is held at 0.52 W/(m K).", "By the fitted force constants, the lowest optical mode at Γ is 77 cm⁻¹, moving the atoms mostly along b, with 43% of its kinetic energy on As, 28% on O (17% on O3), 19% on Co and 10% on Li; and the lowest mode of the waves that double the cell, at q = (1/2, 0, 0), is 48 cm⁻¹, moving the atoms mostly along b, with 37% of its kinetic energy on As, 31% on O (17% on O3) and 28% on Co. A mode can be low because its atoms are heavy, so these shares needn't show which atom is held most loosely.", "At 300 K its phonons are strongly damped. Heat then also shifts their frequencies, which is left out, and can change the value by a third or more.", "A separate calculation of its harmonic spectrum, by frozen waves, found no imaginary mode at its own wavevectors."]}, "run_times": {"this_property": ["Drawing of randomly displaced supercells: 2 s on 4 vCPUs (AMD EPYC).", "r²SCAN+U single point, with its SCF unconverged, 19 runs (spin-polarised): from 7.2 min (84 atoms, 2×2×2 k-mesh) to 35 min (140 atoms, 6 k-points) on 16 vCPUs (AMD EPYC), summing to 5.1 h.", "r²SCAN+U single point, 19 runs (spin-polarised): from 20 min (84 atoms, 2×2×2 k-mesh) to 57 min (140 atoms, 6 k-points) on 32 vCPUs, summing to 11 h.", "r²SCAN+U single point, 4 runs (112 atoms, spin-polarised): from 22 min (3 k-points) to 32 min (2 k-points) on 16 vCPUs (AMD EPYC), summing to 1.8 h.", "r²SCAN+U single point, 31 runs (spin-polarised): from 85 s (140 atoms, 2 k-points) to 9.1 min (112 atoms, 2×2×2 k-mesh) on 16 vCPUs, summing to 2.1 h.", "PBEsol+U single point, 2 runs (28 atoms, 36 k-points, spin-polarised): 31 to 44 s each on 4 vCPUs (AMD EPYC).", "PBEsol+U single point (28 atoms, 140 k-points, spin-polarised): 27 s on 16 vCPUs (AMD EPYC).", "PBEsol+U search for the lowest filling of the orbitals (28 atoms, 8 k-points, spin-polarised, light settings): 97 s on 4 vCPUs (AMD EPYC).", "PBEsol+U relaxation (28 atoms, 36 k-points, spin-polarised, 6 steps): 23 s on 16 vCPUs (AMD EPYC).", "PBEsol+U single point with band energies, 2 runs (28 atoms, 140 k-points, spin-polarised): 26 s (bands at 4 k-points) and 51 s (bands at 72 k-points) on 16 vCPUs (AMD EPYC).", "PBEsol+U DFPT permittivity and Born charges with their ground state (28 atoms, 48 k-points, 192-point k-mesh for the field's response in a reduced basis, spin-polarised): 7.2 min on 16 vCPUs (AMD EPYC).", "phono3py and FourPhonon, phonon Boltzmann transport with three-phonon scattering and randomly sampled four-phonon processes, after a fit of force constants to given forces (28 atoms, 189 three-phonon q-points): 7.7 min on 16 vCPUs (AMD EPYC).", "Together these used 513 vCPU-hours."]}}